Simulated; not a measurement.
{"formula": "Zr", "space_group": "P6_3/mmc", "property": "dilute substitutional solute", "of": {"solute": "Mo"}, "method": {"name": "r²SCAN supercell, relaxed in a fixed cell and corrected for its strain", "program": "dft", "known_error": "In pure non-magnetic metals, plain r²SCAN missed 22 measured heats of solution by 0.13 eV on average and up to 0.5, 32 changes of volume by 0.6 Å³ and up to 3.8, with transition metals' the worst, and 18 bindings with a vacancy by 0.07 eV and up to 0.2, and all three heats at saturation were 0.3 to 0.7 eV too high."}, "notes": ["One atom of Mo took the place of one of Zr in a supercell of 48 atoms that repeats every 10.3 Å, and the atoms were relaxed in the fixed cell.", "No site between the atoms was calculated. Each relaxation kept its starting symmetry, so a lower form with less would have been missed. Zero-point motion and the entropy of vibrations are left out."], "caution": "Some of these results are doubtful; see the notes after them.", "values": {"replaces": "Zr", "heat_of_solution_from_its_element_eV": 1.31, "heat_of_solution_at_saturation_eV": 1.5, "change_of_volume_Å3_per_solute_atom": -9.7, "solute_moment_μB": 0.9, "strongest_binding_with_a_neighbouring_vacancy_eV": 0.27}, "structure": {"cell": {"a": 3.246, "c": 5.153}, "sites": [["Zr", "2c", "1/3", "2/3", 0.25]], "relaxed_in": "r²SCAN", "starting_structure": "a measured one from the Crystallography Open Database"}, "ground_state": {"method": "r²SCAN", "program": "dft", "energy_above_hull_meV_per_atom": 12, "magnetic_order": "none"}, "notes_on_the_results": {"notes": ["Its heat of solution is 1.31 eV, counted from bcc Mo (space group Im-3m). At saturation the heat is 1.50 eV, with a chemical potential, counted from the element at 0 K, of −0.19 eV for Mo, in equilibrium with solid ZrMo₂ from the Materials Project. The higher that is, the less dissolves.", "Relaxing moves the nearest atoms: 12 Zr by 0.06 Å inwards on average. By the cell's stress and the host's bulk modulus, each atom of Mo would shrink the crystal by 9.7 Å³, or 41% of a mean atom's volume. For the fixed cell's strain, 0.02 eV has been taken off its energy there. The Mo has a moment of 0.88 μB. A real solute's may fluctuate or be screened, which this calculation can't show, and its size and heat depend on it. The cell has a net moment of 1.54 μB, along the solute's.", "Its binding energy with a vacancy of Zr at 3.19 Å is 0.27 eV, so they attract. There the Mo moves 0.29 Å away from the empty site. With other neighbours it is 0.23 eV for Zr at 3.25 Å. Each is counted from the solute and the vacancy in cells of their own, with every cell corrected for its strain.", "The remaining notes are on the crystal's structure and ground state.", "r²SCAN puts another form of this element lower, and its energy above the hull is measured from that."]}, "run_times": {"this_property": ["Choice of a supercell: 3 s on 16 vCPUs (AMD EPYC).", "r²SCAN single point, 3 runs (2 atoms, 3,600 k-points): 5 to 8 s each on 4 vCPUs (AMD EPYC), summing to 20 s.", "r²SCAN single point, 10 runs: from 88 s (48 atoms, 3×3×3 k-mesh, spin-polarised) to 4.4 min (48 atoms, 150 k-points, spin-polarised) on 16 vCPUs (AMD EPYC), summing to 28 min.", "r²SCAN relaxation in a fixed cell, 9 runs (3×3×3 k-mesh): from 42 s (48 atoms, 4 steps) to 2.4 min (47 atoms, 6 steps) on 16 vCPUs (AMD EPYC), summing to 12 min.", "Together these used 11 vCPU-hours.", "Its runs, timed or not, include those on the perfect crystal, but not any shared ones behind its elements' energies and its competing phases."]}}